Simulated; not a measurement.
{"formula": "Ti4NbRh5", "space_group": "P4/mmm", "property": "plasma frequency and Fermi velocity", "method": {"name": "r²SCAN", "program": "The DFT code and BoltzTraP2 26.3.1", "known_error": "In our tests on 28 metals, its plasma frequencies missed the measured ones by 13% in the median and were mostly too high, most of all in the magnets Fe and FeSn, at 1.7 and 2.6 times the measured."}, "notes": ["BoltzTraP2 interpolated the bands from 3366 irreducible k-points. The sums over the Fermi surface are at 300 K, without spin–orbit coupling. The plasma frequency is Drude's, unscreened. All electrons are taken to have one mean free path λ, which isn't calculated. Correlations that make electrons heavier are left out.", "These are the figures of the magnetic order that is given, and can change much with that order."], "caution": "The crystal's structure or ground state is in some doubt; see the notes after the results.", "values": {"plasma_frequency_eV": 3.89, "rms_fermi_velocity_1e5_m_per_s": 3.7, "resistivity_times_mean_free_path_1e-16_ohm_m2": 14.4, "lowest_plasma_frequency_eV": 2.35, "highest_plasma_frequency_eV": 4.47, "resistivity_times_mean_free_path_along_best_axis_1e-16_ohm_m2": 11.2, "resistivity_times_mean_free_path_along_worst_axis_1e-16_ohm_m2": 34.4}, "structure": {"cell": {"a": 2.936, "c": 17.322}, "sites": [["Ti", "2g", 0, 0, 0.2045], ["Ti", "2g", 0, 0, 0.4009], ["Nb", "1a", 0, 0, 0], ["Rh", "1d", 0.5, 0.5, 0.5], ["Rh", "2h", 0.5, 0.5, 0.1145], ["Rh", "2h", 0.5, 0.5, 0.2981]], "relaxed_in": "r²SCAN", "starting_structure": "a calculated one from the Alexandria database"}, "ground_state": {"method": "r²SCAN", "program": "dft", "energy_above_hull_meV_per_atom": 37, "magnetic_order": "antiferromagnetic"}, "notes_on_the_results": {"notes": ["The plasma frequency is 4.47 eV in the ab plane and 2.35 along c, with a root mean square of 3.89. On their own k-mesh, these sums have 0.63 states per eV and atom at the Fermi level.", "The resistivity times λ is 11.2 × 10⁻¹⁶ Ω m² in the ab plane and 34.4 along c, with a harmonic mean of 14.4.", "The remaining notes are on the crystal's structure and ground state.", "Only some starts reach its moments, and DFT often gives such a metal moments that the real one lacks, so this one's may not be real."]}, "run_times": {"this_property": ["r²SCAN single point with band energies, 33 runs (20 atoms, 288 k-points, spin-polarised): from 37 s (bands at 42 k-points) to 2.1 min (bands at 272 k-points) on 16 vCPUs, summing to 44 min.", "BoltzTraP2, band interpolation and Boltzmann transport, 5 runs (20 atoms): from 9 s (54 bands, 42 irreducible k-points) to 38 s (56 bands, 1,328 irreducible k-points) on 4 vCPUs (AMD EPYC), summing to 84 s.", "BoltzTraP2, band interpolation and Boltzmann transport (20 atoms, 56 bands, 3,366 irreducible k-points): 85 s on 32 vCPUs (AMD EPYC).", "Together these used 13 vCPU-hours."]}}